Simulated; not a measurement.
{"formula": "Na10Be4Si4O17", "space_group": "P-43m", "property": "effective masses", "method": {"name": "r²SCAN without spin–orbit coupling or phonons, as the bare bands' conductivity masses, averaged over each edge's carriers at 300 K", "program": "The DFT code and BoltzTraP2 26.3.1", "known_error": "We have no test on bands as narrow as its holes', whose masses depend strongly on the functional, and whose real carriers often hop as small polarons, while in our tests the electrons' masses of 12 semiconductors were 8% off HSE06's."}, "notes": ["The distance to the next band is the least at one k-point, among the states within 0.1 eV of the edge.", "The remaining notes are on the crystal's structure and ground state.", "The gap in r²SCAN is typically 20 to 30% too narrow, by our tests."], "structure": {"cell": {"a": 7.254}, "sites": [["Na", "3c", 0, 0.5, 0.5], ["Na", "3d", 0.5, 0, 0], ["Na", "4e", 0.3403, 0.3403, 0.3403], ["Be", "4e", 0.1331, 0.1331, 0.1331], ["Si", "4e", 0.7794, 0.7794, 0.7794], ["O", "1a", 0, 0, 0], ["O", "4e", 0.6526, 0.6526, 0.6526], ["O", "12i", 0.2612, 0.2612, 0.0001]], "relaxed_in": "r²SCAN", "starting_structure": "a calculated one from the Materials Project"}, "values": {"electron_mass_mₑ": 0.49, "electron_density_of_states_mass_mₑ": 0.48, "effective_density_of_conduction_states_at_300_K_per_cm3": 8.5e+18, "conduction_bottom_at": "Γ", "distance_to_the_next_conduction_band_eV": 2.66, "hole_mass_mₑ": 3.0, "hole_density_of_states_mass_mₑ": 2.8, "effective_density_of_valence_states_at_300_K_per_cm3": 1.1e+20, "valence_top_at": "R", "distance_to_the_next_valence_band_eV": 0.35}, "ground_state": {"method": "r²SCAN", "program": "dft", "energy_above_hull_meV_per_atom": 3, "magnetic_order": "none"}, "run_times": {"this_property": ["r²SCAN single point with band energies, 5 runs (35 atoms, 32 k-points): from 11 s (bands at 14 k-points) to 70 s (bands at 320 k-points) on 16 vCPUs (AMD EPYC), summing to 2.9 min.", "r²SCAN single point with band energies (35 atoms, 32 k-points, bands at 2 k-points): 15 s on 4 vCPUs (AMD EPYC).", "BoltzTraP2, band interpolation and Boltzmann transport (35 atoms, 5 bands, 78 irreducible k-points): 4 s on 4 vCPUs (Intel Xeon).", "Together these used 48 vCPU-minutes."]}}